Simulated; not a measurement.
{"formula": "TiVMoRh", "space_group": "F-43m", "property": "optical response and colour of a metal", "method": {"name": "r²SCAN", "program": "dft", "known_error": "In our tests on 21 metals, its reflectance near 633 nm missed the measured one by 4 percentage points in the median, but by 19 to 28 in copper, TiN and AuAl₂, and in an earlier test by 38 in VN."}, "notes": ["The spectrum is that of independent particles, without local fields or spin–orbit coupling. The free electrons' damping isn't calculated, but taken as 0.1 eV. The transitions between bands are smeared by 0.1 eV, and their lifetimes, which would smooth peaks and dips, are left out.", "A reflectance is a flat surface's at normal incidence, and the colour is that of its mirror reflection in daylight. They and ε are means over polarisations. The film is free-standing and has that mean ε, and the sunlight is AM1.5G. The sphere is far smaller than the wavelength, and a value for a range is a mean over photon energy.", "The lowest plasmon is taken as the first energy at which ε₁ rises through zero with an ε₂ under 2, or under 5 if that zero is sharp. The strongest peak of energy loss can lie far higher. Over 8 eV ε₁ often grazes zero, so the plasmon can be many eV wide, and another zero could have counted. Its energy hasn't been tested against measurement."], "values": {"unscreened_plasma_energy_of_free_electrons_eV": 3.27, "lowest_plasmon_eV": 10.74, "interband_onset_eV": null, "reflectance_percent": {"450 nm": 67, "550 nm": 66, "633 nm": 68, "650 nm": 69}, "permittivity_at_633_nm": {"ε1": -6.2, "ε2": 47}, "interband_ε2": {"0.5 eV": 53, "0.75 eV": 64, "1 eV": 59, "1.25 eV": 53, "1.5 eV": 51, "2 eV": 45, "3 eV": 25, "5 eV": 12}, "plasmonic_quality_−ε1/ε2_at_633_nm": 0.13, "colour_CIELAB": {"L*": 85, "a*": 1, "b*": 0, "C*": 1}, "sunlight_absorbed_by_an_opaque_piece_percent": 33, "daylight_through_a_10_nm_film_percent": 9, "absorption_of_a_small_sphere_in_water_um2_per_um3": {"400 to 700 nm": 7.6, "700 to 1350 nm": 2.1}, "mean_interband_ε2_from_800_to_2500_nm": 56}, "structure": {"cell": {"a": 6.126}, "sites": [["Ti", "4a", 0, 0, 0], ["V", "4b", 0.5, 0.5, 0.5], ["Mo", "4c", 0.25, 0.25, 0.25], ["Rh", "4d", 0.75, 0.75, 0.75]], "relaxed_in": "r²SCAN", "starting_structure": "a calculated one from the Alexandria database"}, "ground_state": {"method": "r²SCAN", "program": "dft", "energy_above_hull_meV_per_atom": 52, "magnetic_order": "none"}, "notes_on_the_results": {"notes": ["The mean ε₁ first rises through zero at 0.41 eV, but with an ε₂ of 68 that is too damped to count as a plasmon. The lowest zero that is sharp, or has little loss, is the plasmon at 10.74 eV.", "Up to 8 eV, the mean ε₂ of the transitions between bands has local peaks of 70 at 0.8 eV and 75 at 1.7 eV. It is already over 1 at 0.3 eV, the lowest energy that is looked at, so no onset is given. A clear window, in which it stays under 1 just above the plasmon, is looked for only where the plasmon lies under 5 eV.", "Between 0.5 and 5 eV, a small sphere of it in water absorbs with its most prominent peak at 4.20 eV, where its cross-section for each volume is 31 μm² per μm³ and ε is −5.3 + 14i. The sphere's plasmon needs ε₁ near −3.5 and a small ε₂."]}, "run_times": {"this_property": ["r²SCAN single point with independent-particle optics (4 atoms, 1,024 k-points, 68 bands, k·p interpolation between the k-points): 18 s on 4 vCPUs (AMD EPYC)."]}}